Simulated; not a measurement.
{"formula": "V2FeGe", "space_group": "Ama2", "property": "plasma frequency and Fermi velocity", "method": {"name": "r²SCAN", "program": "The DFT code and BoltzTraP2 26.3.1", "known_error": "In our tests on 28 metals, its plasma frequencies missed the measured ones by 13% in the median and were mostly too high, most of all in the magnets Fe and FeSn, at 1.7 and 2.6 times the measured."}, "notes": ["BoltzTraP2 interpolated the bands from 1194 irreducible k-points. The sums over the Fermi surface are at 300 K, without spin–orbit coupling. The plasma frequency is Drude's, unscreened. All electrons are taken to have one mean free path λ, which isn't calculated. Correlations that make electrons heavier are left out.", "These are the figures of the magnetic order that is given, and can change much with that order.", "The remaining notes are on the crystal's structure and ground state.", "r²SCAN puts the magnetic metals Cr, Fe and Co too low in energy beside many of their compounds, so one that has been made can seem unstable, most of all where that element is among its competing phases.", "r²SCAN can give a metal moments that are too large, or that the real one lacks, and can choose the wrong order."], "structure": {"cell": {"a": 4.634, "b": 6.624, "c": 6.631}, "sites": [["V", "4a", 0, 0, 0], ["V", "4b", 0.25, 0.1194, 0.3711], ["Fe", "4b", 0.25, 0.3725, 0.1153], ["Ge", "4b", 0.25, 0.2452, 0.7449]], "relaxed_in": "r²SCAN", "starting_structure": "a calculated one from the Materials Project"}, "values": {"plasma_frequency_eV": 1.87, "rms_fermi_velocity_1e5_m_per_s": 1.74, "resistivity_times_mean_free_path_1e-16_ohm_m2": 27.0, "lowest_plasma_frequency_eV": 1.49, "highest_plasma_frequency_eV": 2.15, "resistivity_times_mean_free_path_along_best_axis_1e-16_ohm_m2": 21.7, "resistivity_times_mean_free_path_along_worst_axis_1e-16_ohm_m2": 36.7}, "ground_state": {"method": "r²SCAN", "program": "dft", "energy_above_hull_meV_per_atom": 70, "magnetic_order": "antiferromagnetic"}, "notes_on_the_results": {"notes": ["The plasma frequency is 2.15 eV along b, 1.89 along a and 1.49 along c, with a root mean square of 1.87. On their own k-mesh, these sums have 0.56 states per eV and atom at the Fermi level.", "The resistivity times λ is 21.7 × 10⁻¹⁶ Ω m² along b, 26.4 along a and 36.7 along c, with a harmonic mean of 27.0."]}, "run_times": {"this_property": ["r²SCAN single point with band energies, 9 runs (16 atoms, 432 k-points, spin-polarised): from 48 s (bands at 72 k-points) to 2.3 min (bands at 462 k-points) on 16 vCPUs (AMD EPYC), summing to 16 min.", "BoltzTraP2, band interpolation and Boltzmann transport, 4 runs (16 atoms, 20 bands): from 7 s (72 irreducible k-points) to 17 s (1,194 irreducible k-points) on 4 vCPUs (AMD EPYC), summing to 40 s.", "Together these used 4.2 vCPU-hours."]}}